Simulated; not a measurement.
{"formula": "CuPdF5", "space_group": "C2/c", "property": "band gap", "method": {"name": "HSE06, without phonons or spin–orbit coupling", "program": "dft", "known_error": "In our tests on 44 magnetic insulators of 3d metals, HSE06 missed the measured gap, mostly an edge of absorption, by 0.7 eV on average, and was usually too wide."}, "notes": ["The least direct gap is taken within one spin.", "Coordinates of k are in the reciprocal axes of the conventional cell.", "The remaining notes are on the crystal's structure and ground state.", "Without a U, r²SCAN+rVV10 can turn an insulating oxide or halide with moments into a metal.", "r²SCAN+rVV10 can give a metal moments that are too large, or that the real one lacks, and can choose the wrong order."], "caution": "The crystal's structure or ground state is in some doubt; see the notes after the results.", "values": {"band_gap_eV": 1.47, "gap_type": "indirect", "valence_top_at": "zone-boundary point k = (0, 1, 0)", "conduction_bottom_at": "Γ", "least_direct_gap_eV": 1.52, "least_direct_gap_at": "Γ"}, "structure": {"cell": {"a": 5.427, "b": 8.877, "c": 7.184, "beta": 92.71}, "sites": [["Cu", "4a", 0, 0, 0], ["Pd", "4e", 0, 0.3685, 0.25], ["F", "4e", 0, 0.1139, 0.25], ["F", "8f", 0.1783, 0.3902, 0.0208], ["F", "8f", 0.1767, 0.1518, 0.6217]], "relaxed_in": "r²SCAN+rVV10", "starting_structure": "a calculated one from the Alexandria database"}, "ground_state": {"method": "r²SCAN+rVV10", "program": "dft", "energy_above_hull_meV_per_atom": 101, "band_gap_eV": 0.0, "magnetic_order": "ferromagnetic", "kind_of_order_is_decided_in_this_method": false}, "notes_on_the_results": {"notes": ["Both edges belong to the minority spin.", "The structure was relaxed as a metal's, since r²SCAN+rVV10 leaves it no gap.", "The remaining notes are on the crystal's structure and ground state.", "The crystal's strongest bonds, judged by their lengths, formed layers before its relaxation, and now form a three-dimensional network.", "The magnetic order is undecided, since the lowest states are too close to rank with confidence.", "The gap depends on the order: in r²SCAN+rVV10 and on the same k-points, another state, with opposed spins and no net moment, has a gap of 0.26 eV."]}, "run_times": {"this_property": ["HSE06 single point with band energies (14 atoms, 81 k-points, bands at 13 k-points, spin-polarised): 51 s on 16 vCPUs (AMD EPYC)."]}}